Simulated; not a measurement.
{"formula": "Ca2GeSiN4", "space_group": "I-4", "property": "point defect", "of": {"defect": "N vacancy"}, "method": {"name": "r²SCAN supercell at one k-point, searched from several starting structures in PBEsol, corrected for its size, and set against HSE06's band edges", "program": "VASP 6.6.1, with our DFT code for the band edges and the permittivity, and pydefect 0.10.1 for the correction", "known_error": "Seven anion vacancies' levels were 0.6 eV from measured ones on average; formation energies were 0.5 eV off for Schottky and Frenkel pairs, nearly all in halides, and a like calculation of neutral oxygen vacancies was 0.8 eV off."}, "notes": ["Charges from +3 to −3 were calculated, in a supercell of 64 atoms whose images lie 10.3 Å apart. There, at one mean-value k-point, away from Γ, VASP relaxed 20 defect structures with PBEsol, and then, with r²SCAN, the best at each charge that the defect held. A relaxation stops, often at its first step in the second functional, once it is predicted to gain under 4 meV more in the first or 8 meV in the second, and that gain is counted. One that runs out of steps may have up to 50 meV left. The size correction (after Kumagai and Oba) uses a static permittivity of 11 to 21 by axis.", "The remaining notes are on the crystal's structure and ground state.", "The gap in r²SCAN is typically 20 to 30% too narrow, by our tests."], "caution": "Some of these results are doubtful; see the notes after them.", "values": {"host_band_gap_eV": 5.01, "stable_charges": [3, 2, 1, 0, -1], "further_charges_may_be_stable": true, "transition_levels": [{"charges": "+3/+2", "above_valence_band_eV": 0.76, "below_conduction_band_eV": 4.24}, {"charges": "+2/+1", "above_valence_band_eV": 0.99, "below_conduction_band_eV": 4.02}, {"charges": "+1/0", "above_valence_band_eV": 3.14, "below_conduction_band_eV": 1.87}, {"charges": "0/-1", "above_valence_band_eV": 3.31, "below_conduction_band_eV": 1.7}], "formation_energy_with_fermi_level_at_valence_band_top_eV": {"+3": -1.93, "+2": -1.16, "+1": -0.17, "0": 2.97, "-1": 6.28}, "formation_energy_with_fermi_level_in_mid_gap_eV": 2.33, "growth_for_these_energies": {"chemical_potentials_from_elements_at_0_K_eV": {"N": -0.79}, "in_equilibrium_with": ["the phases into which the crystal would decompose, in its place", "solid CaGeN₂ from our own calculations", "solid CaGe₂ from the Materials Project", "solid Ca₂GeN₂ from the Materials Project"]}, "unpaired_electrons": {"+3": 0, "+2": 1, "+1": 0, "0": 1, "-1": 0}, "capture_of_a_carrier": {"charge_before": 0, "captures": "hole", "zero_phonon_line_eV": 3.14, "relaxation_energy_eV": 1.08, "mean_phonon_energy_meV": 52, "huang_rhys_factor": null, "classical_barrier_to_nonradiative_capture_eV": 0.99, "emission_peak_if_radiative_eV": 2.06, "emission_width_at_300_K_eV": 0.64}}, "structure": {"cell": {"a": 5.327, "c": 7.068}, "sites": [["Ca", "2a", 0, 0, 0], ["Ca", "2c", 0, 0.5, 0.25], ["Ge", "2b", 0, 0, 0.5], ["Si", "2d", 0, 0.5, 0.75], ["N", "8g", 0.1591, 0.2599, 0.6295]], "relaxed_in": "r²SCAN", "starting_structure": "a calculated one from the Open Quantum Materials Database"}, "ground_state": {"method": "r²SCAN", "program": "our DFT code", "energy_above_hull_meV_per_atom": 16, "magnetic_order": "none"}, "notes_on_the_results": {"notes": ["Aligned by the mean electrostatic potential, HSE06's valence-band top lies 0.56 eV below r²SCAN's, and its conduction-band bottom 0.11 eV above r²SCAN's, whose gap is 4.34 eV with the supercell's settings. Unless it is said below, a deep level stays put while those edges move, so its depth changes by that edge's shift.", "At a charge of +3, its nearest Si (at first 1.76 Å away) moves about 0.4 Å outwards, and its nearest Ge (at first 1.86 Å away) moves about 0.3 Å outwards. At a charge of +2, with one unpaired electron and 70% of the atoms' spin on three N and one Ge, its nearest Si (at first 1.76 Å away) moves about 0.35 Å outwards, and its nearest Ge (at first 1.86 Å away) moves by under 0.05 Å on average. At a charge of +1, its nearest Si (at first 1.76 Å away) moves about 0.1 Å outwards, and its nearest Ge (at first 1.86 Å away) moves about 0.15 Å inwards. At a charge of 0, with one unpaired electron and 54% of the atoms' spin on one Si, one Ge and one N, its nearest Si (at first 1.76 Å away) moves about 0.05 Å outwards, and its nearest Ge (at first 1.86 Å away) moves about 0.1 Å inwards. At a charge of −1, its nearest Si (at first 1.76 Å away) moves by under 0.05 Å on average, and its nearest Ge (at first 1.86 Å away) moves about 0.1 Å inwards.", "By these energies the crystal can't form from N₂ at 1000 K and 1 bar (−1.03 eV for N), so, of the growths that its competing phases allow, the one that needs the least of that gas is taken, whether or not it is the best. These energies put the crystal 15 meV per atom above its competing phases of other formulas, which is within the functional's error, so it is taken as level with them, which narrows the chemical potentials' range or fixes them.", "At a charge of 0 the defect can capture a hole from the valence-band top, which frees 3.14 eV. The atoms then move, by 7.3 amu^½ Å in mass-weighted distance, and give 1.08 eV to phonons, so the emission peaks at 2.06 eV. Of that relaxation, 0.29 eV is the correction for the cell's size, mostly for the ions' polarisation beyond it. The motion and its forces are only those within the cell. By the forces that set off that motion, the phonons' mean energy is 52 meV, and so the Huang–Rhys factor is 21. That makes the band 0.56 eV wide at half its height in the cold, and 0.64 eV at 300 K. The two states' parabolas cross 0.99 eV up, which is the classical barrier to capture without light. Any error in HSE06's gap passes into these energies. Stiff modes rule the phonons' mean energy, and far softer ones the atoms' motion, so that Huang–Rhys factor can't be trusted. The hole is taken from its band's edge, though by this method it first traps itself in this crystal, by perhaps 0.23 eV, which would lower the zero-phonon line by as much. In our tests in GaN, this method's emission peaks were 0.15 to 0.9 eV too low.", "At a charge of −3, but for the move of the conduction-band bottom to HSE06's, electrons are bound hardly more deeply than in the perfect crystal, if at all, and may lie on the host. So that charge isn't counted. Whether a charge more negative than −1 is stable isn't known, since that turns on an energy that this method can't give.", "These numbers aren't settled, and are only for information. With the Fermi level at the valence-band top, the formation energy came out at 10.98 eV at a charge of −2 and 15.10 eV at −3. Counted from the valence-band top, the runs put the level (−1/−3) at 4.41 eV.", "With the Fermi level less than 0.64 eV above the valence-band top its energy is below zero, so it would form until it had pushed the Fermi level back.", "The charges +2 and 0 are stable by 0.11 eV at most, which is within this method's error, so they may not all be stable. HSE06 often makes so wide a gap too narrow, by a few tenths of an eV or, in the widest, by over 2 eV, so levels may lie further from one edge or both than is given, and one just inside the true gap may be missed. The edges' error also passes into the formation energies of charged states, and of those with a shallow or localised carrier.", "The remaining notes are on the crystal's structure and ground state.", "The crystal lies 16 meV per atom above another structure of this formula, one from our own calculations in space group Pc."]}, "run_times": {"this_property": ["Our DFT code, r²SCAN single point (8 atoms, 108 k-points): 5 s on 4 vCPUs (AMD EPYC).", "Our DFT code, HSE06 single point with band energies (8 atoms, 4×4×4 k-mesh, bands at 2 k-points): 15 s on 16 vCPUs (AMD EPYC).", "Our DFT code, r²SCAN single point with band energies (8 atoms, 6×6×6 k-mesh, bands at 4 k-points): 7 s on 4 vCPUs (AMD EPYC).", "Our DFT code, r²SCAN DFPT Γ-point phonons, permittivity and Born charges with their ground state (8 atoms, 108 k-points, further k-points of its own for the field's response): 13 s on 16 vCPUs (AMD EPYC).", "pydefect, finite-size charge corrections, 25 runs: 2 to 3 s each on 4 vCPUs, summing to 60 s.", "Its runs, timed or not, include those on the perfect crystal, and any on an element, but not those behind its hull of competing phases."]}}